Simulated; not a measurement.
{"formula": "Pd2AuBi2", "space_group": "P4/mbm", "property": "electric field gradients and quadrupole couplings", "method": {"name": "r²SCAN", "program": "our DFT code", "known_error": "These runs use's own PAW data, which differ from the ground state's."}, "notes": ["Spin–orbit coupling is left out, which can move the gradients at and beside Au and Bi. In our tests it moved some heavy elements' by next to nothing, and Bi's in Bi₂Se₃ by over half."], "caution": "Some of these results are doubtful; see the notes after them.", "values": {"sites": {"Pd": {"Vzz_1e21_V_per_m2": 3.31, "asymmetry": 0.02, "isotope": "105Pd", "quadrupole_coupling_size_MHz": 52.8, "highest_NQR_line_MHz": 15.8}, "Au": {"Vzz_1e21_V_per_m2": 18.8, "asymmetry": 0.0, "isotope": "197Au", "quadrupole_coupling_size_MHz": 249, "highest_NQR_line_MHz": 124}, "Bi": {"Vzz_1e21_V_per_m2": 26.3, "asymmetry": 0.47, "Vzz_axis": "at right angles to c", "isotope": "209Bi", "quadrupole_coupling_size_MHz": 269, "highest_NQR_line_MHz": 44.0}}}, "structure": {"cell": {"a": 7.376, "c": 3.866}, "sites": [["Pd", "4g", 0.1373, 0.6373, 0], ["Au", "2a", 0, 0, 0], ["Bi", "4h", 0.3357, 0.8357, 0.5]], "relaxed_in": "r²SCAN", "starting_structure": "a calculated one from the Alexandria database"}, "ground_state": {"method": "r²SCAN", "program": "our DFT code", "energy_above_hull_meV_per_atom": 92, "magnetic_order": "none"}, "notes_on_the_results": {"notes": ["The gradients are for atoms at rest. Vzz is the tensor's principal value of largest size. A coupling is the size of eQVzz/h, for the isotope's tabulated quadrupole moment Q (Stone, IAEA, INDC(NDS)-0833, 2021, and for Bi arXiv:2503.19488).", "By Löwdin's projections in our DFT code, Bi's p orbital along the axis of Vzz holds 1.02 electrons, and the two across it 1.04 each on average. These counts move charge from anions to cations, so they compare only between sites with like neighbours, and to about 0.03 electron. In our tests an imbalance of under 0.2 electron followed the gradient poorly.", "The gradient at Pd is what is left of large parts that cancel. In our repeats of gradients over 0.3 × 10²¹ V/m² that passed our other checks, our DFT code's and VASP's sizes differed by over a quarter at 3 of 36 sites of Pd.", "The gradient at Au is less sure than the known error says. Those of linear gold(I) were 11 to 38% too small, and those of square-planar gold(III) up to 1.9 mm/s off, most of all where the measured one is near zero.", "At Pd and Au, a coarser mesh of k-points may change the gradient by up to a quarter, or by 0.04 × 10²¹ V/m² where it is small.", "The remaining notes are on the crystal's structure and ground state.", "Spin–orbit coupling takes the ground state's density of states at the Fermi level from 0.33 to 0.43 per eV per atom."]}, "run_times": {"this_property": ["Our DFT code, r²SCAN single point with electric field gradients (10 atoms, 1,792 k-points): 94 s on 4 vCPUs (Intel Xeon).", "Our DFT code, r²SCAN single point with electric field gradients on a coarser k-mesh as a check (10 atoms, 882 k-points): 62 s on 4 vCPUs (Intel Xeon).", "Our DFT code, r²SCAN single point (10 atoms, 400 k-points): 39 s on 4 vCPUs (Intel Xeon).", "Together these used 13 vCPU-minutes."]}}